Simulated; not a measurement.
{"formula": "Y5MgAu4", "space_group": "P4/mmm", "property": "plasma frequency and Fermi velocity", "method": {"name": "r²SCAN", "program": "The DFT code and BoltzTraP2 26.3.1", "known_error": "In our tests on 28 metals, its plasma frequencies missed the measured ones by 13% in the median and were mostly too high, most of all in the magnets Fe and FeSn, at 1.7 and 2.6 times the measured."}, "notes": ["BoltzTraP2 interpolated the bands from 240 irreducible k-points. The sums over the Fermi surface are at 300 K, without spin–orbit coupling. The plasma frequency is Drude's, unscreened. All electrons are taken to have one mean free path λ, which isn't calculated. Correlations that make electrons heavier are left out."], "structure": {"cell": {"a": 3.618, "c": 18.327}, "sites": [["Y", "1a", 0, 0, 0], ["Y", "2g", 0, 0, 0.1929], ["Y", "2g", 0, 0, 0.3844], ["Mg", "1d", 0.5, 0.5, 0.5], ["Au", "2h", 0.5, 0.5, 0.0968], ["Au", "2h", 0.5, 0.5, 0.2954]], "relaxed_in": "r²SCAN", "starting_structure": "a calculated one from the Alexandria database"}, "values": {"plasma_frequency_eV": 4.47, "rms_fermi_velocity_1e5_m_per_s": 5.46, "resistivity_times_mean_free_path_1e-16_ohm_m2": 14.2, "lowest_plasma_frequency_eV": 4.09, "highest_plasma_frequency_eV": 4.65, "resistivity_times_mean_free_path_along_best_axis_1e-16_ohm_m2": 13.3, "resistivity_times_mean_free_path_along_worst_axis_1e-16_ohm_m2": 16.5}, "ground_state": {"method": "r²SCAN", "program": "dft", "energy_above_hull_meV_per_atom": 62, "magnetic_order": "none"}, "notes_on_the_results": {"notes": ["The plasma frequency is 4.65 eV in the ab plane and 4.09 along c, with a root mean square of 4.47. On their own k-mesh, these sums have 0.61 states per eV and atom at the Fermi level.", "The resistivity times λ is 13.3 × 10⁻¹⁶ Ω m² in the ab plane and 16.5 along c, with a harmonic mean of 14.2."]}, "run_times": {"this_property": ["r²SCAN single point with band energies (10 atoms, 256 k-points, bands at 45 k-points): 23 s on 4 vCPUs (AMD EPYC).", "r²SCAN single point with band energies, 4 runs (10 atoms, 256 k-points): from 11 s (bands at 108 k-points) to 18 s (bands at 320 k-points) on 16 vCPUs (AMD EPYC), summing to 62 s.", "BoltzTraP2, band interpolation and Boltzmann transport, 3 runs (10 atoms, 9 bands): from 6 s (108 irreducible k-points) to 7 s (45 irreducible k-points) on 4 vCPUs (AMD EPYC), summing to 19 s.", "Together these used 19 vCPU-minutes."]}}